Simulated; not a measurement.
{"molecule": "AlMe(vinyl)", "what": "The cross section and rate for the ionisation of methyl(vinyl)aluminium by electrons, with its polarisability, in the gas", "formula": "C3H6Al", "ligands": {"Me": "methyl", "vinyl": "vinyl"}, "about": "Each species is calculated as one molecule in vacuum, in its lowest form found. Molecules are chosen to fill series, and some have never been made.", "series": ["The ions of MMe(vinyl), in the gas", "The ions of Al(vinyl)X, in the gas", "The ions of AlMeX, in the gas", "The ions of AlMeₙ(vinyl), in the gas", "The ions of AlMe₂₋ₙ(vinyl)ₙ, in the gas"], "method": {"structure": "The lowest form found of the neutral, a doublet, from starts that the learned potential OrbMol-v2 proposed. It was relaxed in ωB97X-D3(BJ), in PySCF.", "cross_section": "The binary-encounter-Bethe (BEB) model of Kim and Rudd (Phys. Rev. A 50, 3954), a formula with no fitted constant, on the binding and kinetic energies of Hartree–Fock orbitals from PySCF 2.15.1. Those are in def2-TZVP. The level with the largest share (97%) of the orbital that ωB97X-D3(BJ)'s ion lacks is moved to ωB97M-V's vertical ionisation energy, as is any that lies above that, and the others keep Hartree–Fock's energies, which are often too deep. The rates depend strongly on those levels, so they're rougher than the peak. It's the total over all the ions that a collision gives, but leaves out excitation followed by autoionisation. Orbitals of like energies are listed together. Atoms beyond Ne have that basis uncontracted, and SBKJC core potentials, after Huo and Kim (Chem. Phys. Lett. 319, 576). Ionisation from those cores is left out.", "on_G₀W₀'s_levels": "The same sum, on ωB97X-D3(BJ)'s orbitals in that basis, with their binding energies from PySCF's G₀W₀ (density-fitted, by analytic continuation), and with no level moved. Each estimates a band of the photoelectron spectrum, without spin–orbit coupling, though beyond about 20 eV a real band often breaks up into satellites. Levels that DFT puts deeper than 40 eV only keep DFT's energies, and are marked so. A level's make-up is Löwdin's, in the free atoms' orbitals. Each spin has levels of its own, which only roughly stand for the ion's multiplets.", "dipole_and_polarisability": "ωB97M-V without its VV10 term, in PySCF, with all electrons in x2c-TZVPPall and diffuse functions. The polarisability is the electronic part alone, from the dipole in small static fields."}, "checks_against_measurements": ["On 13 measured peak cross sections of main-group molecules (etchants, CO2 and halides of Si, Ga, Ge and Sn), BEB on Hartree–Fock's levels is off by a mean of 1.54 Å² (20.6%), and it misses the limits that were set beforehand (20% in values, 50% in their differences, and 85% of those with the right sign). Its mean signed error is -9.8%, and its largest is 3.71 Å². Its differences between related molecules are 38% off, and 10 of the 11 that are clearly not zero have the right sign. On those 13, BEB on G₀W₀'s levels is off by 22.7%, and misses the limits too. On 7 more (alcohols, oxides of nitrogen and C2H2), which are too few to judge, the two are off by 12.5% and 20.6%, or 16.1% and 19.5% with a rough value for SiMe4.", "The rates, and the cross sections away from the peak, aren't checked.", "On 240 measured photoelectron bands up to 20 eV, of 50 small closed-shell molecules with no metal (matched in order), G₀W₀ is off by a mean of 0.24 eV (1.6%) and at most 1.0 eV, which passes the limit of 3% that was set beforehand. On 58 measured first bands of closed shells, many with heavy atoms, G₀W₀ is off by a mean of 0.15 eV (1.3%) and at most 0.5 eV, which passes the limit of 3% that was set beforehand. Radicals' aren't checked.", "On 16 measured polarisabilities (of hydrides, halides, three metallocenes and OsO4), ωB97M-V is off by a mean of 0.31 Å³ (3.6%), which passes the limit of 6% that was set beforehand, as do its trends. It had no case like this one, so this counts as unchecked."], "vertical_ionisation_energy_eV": {"ωB97M-V": 6.92, "PBE0-D3(BJ)": 7.11, "r²SCAN-D4": 7.13, "B2GP-PLYP-D3(BJ)": 7.03, "CCSD(T)": 7.07}, "Hartree–Fock_orbitals_[binding_eV,kinetic_eV,electrons]": [[7.7, 14.7, 1, "moved to the ionisation energy"], [10.2, 24.7, 2], [10.5, 27.6, 1], [11.2, 28.6, 1], [12.8, 22.0, 1], [13.5, 21.6, 1], [14.6, 25.1, 4], [15.3, 31.8, 2], [17.0, 25.0, 2], [20.8, 33.0, 2], [24.9, 32.0, 2], [27.8, 40.2, 2], [305.0, 435.9, 6]], "BEB_cross_section_Å²": {"8 eV": 0.274, "10 eV": 0.756, "12 eV": 1.53, "15 eV": 2.91, "20 eV": 5.54, "30 eV": 8.96, "50 eV": 11.3, "70 eV": 11.5, "100 eV": 10.9, "200 eV": 8.24, "500 eV": 4.67, "1000 eV": 2.79}, "its_peak": {"eV": 64, "Å²": 11.6}, "BEB_rate_coefficient_for_Maxwellian_electrons_m³_per_s": {"kT = 2 eV": {"value": 9.5e-16, "with_the_methods'_highest_and_lowest_ionisation_energies": [8.5e-16, 9.5e-16]}, "kT = 3 eV": {"value": 4.9e-15, "with_the_methods'_highest_and_lowest_ionisation_energies": [4.6e-15, 4.9e-15]}, "kT = 5 eV": {"value": 2.3e-14, "with_the_methods'_highest_and_lowest_ionisation_energies": [2.2e-14, 2.3e-14]}, "kT = 10 eV": {"value": 9.7e-14, "with_the_methods'_highest_and_lowest_ionisation_energies": [9.5e-14, 9.7e-14]}}, "on_G₀W₀'s_levels": {"G₀W₀_levels_[binding_eV,kinetic_eV,electrons,make-up]": [[7.4, 15.8, 1, "49% Al 3p, 27% Al 3s"], [10.1, 28.5, 1, "69% C 2p"], [10.4, 27.4, 3, "87% C 2p"], [12.2, 22.0, 1, "58% C 2p, 22% Al 3s"], [12.7, 22.2, 1, "54% C 2p, 22% Al 3s"], [13.9, 25.6, 4, "59% C 2p, 36% H 1s"], [14.1, 31.9, 2, "67% C 2p, 22% H 1s"], [15.8, 25.0, 2, "68% C 2p, 24% H 1s"], [18.8, 33.8, 2, "32% C 2s, 31% H 1s"], [22.0, 32.9, 2, "52% C 2s, 38% H 1s"], [24.0, 40.7, 2, "65% C 2s"], [279.1, 435.5, 6, "99% C 1s", "DFT's"]], "BEB_cross_section_Å²": {"8 eV": 0.118, "10 eV": 0.524, "12 eV": 1.33, "15 eV": 2.92, "20 eV": 5.82, "30 eV": 9.57, "50 eV": 12.1, "70 eV": 12.3, "100 eV": 11.6, "200 eV": 8.74, "500 eV": 4.95, "1000 eV": 2.96}, "its_peak": {"eV": 63, "Å²": 12.3}, "BEB_rate_coefficient_for_Maxwellian_electrons_m³_per_s": {"kT = 2 eV": 7.6e-16, "kT = 3 eV": 4.5e-15, "kT = 5 eV": 2.3e-14, "kT = 10 eV": 1e-13}, "agreement": "Its first level, at 7.42 eV, is 7% above ωB97M-V's vertical ionisation energy. Its peak is 6% above that on Hartree–Fock's levels, and its rate at kT = 3 eV is 9% below theirs."}, "in_ωB97M-V": {"dipole_moment_D": 0.35, "mean_polarisability_Å³": 11.9}, "atoms_in_ωB97X-D3(BJ)_Å": "Al 0.000 0.000 0.000; C 1.466 0.956 -0.907; H 1.121 1.688 -1.639; H 2.114 0.239 -1.425; H 2.084 1.479 -0.168; C 1.858 -1.516 1.552; C 0.553 -1.332 1.331; H 2.618 -0.950 1.016; H 2.239 -2.238 2.275; H -0.137 -1.943 1.911", "run_times": ["ωB97X-D3(BJ) relaxations of a neutral species, with its vibrations, and its single points in four functionals and with spin–orbit coupling, and its ions at that structure, its Hartree–Fock orbitals and its dipole in small fields, in PySCF (10 atoms): 478 s on 4 vCPUs (AMD EPYC).", "ωB97X-D3(BJ) single points of a neutral and its cation, with the neutral's Hartree–Fock orbitals and G0W0 levels, in PySCF (10 atoms): 56 s on 4 vCPUs (Intel Xeon)."]}